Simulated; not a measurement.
{"formula": "TiNi3", "space_group": "P6_3/mmc", "property": "relaxed structure and ground state", "method": {"name": "OFR2", "program": "VASP 6.6.1", "in_general": "The crystal is relaxed with density functional theory in VASP, a plane-wave PAW code, using OFR2, a meta-GGA functional that takes the density's Laplacian in place of the orbitals' kinetic energy, with spin. DFT starts from a learned potential's guess (PET-MAD or PET-OMat) where that lies near the starting structure, and from the starting structure too where the guess goes far. A few collinear magnetic orders are tried wherever a moment survives, and the relaxation keeps the starting symmetry unless such an order lowers it. All this is at 0 K, for perfectly ordered crystals, without zero-point energy, spin–orbit coupling, a Hubbard U or long-range dispersion forces. VASP gives the energies, forces and stresses, and our own optimiser moves the atoms and the cell, with the stress corrected for the finite cutoff. In our tests 14 of 17 magnets with up to four atoms gave a result, for 4 to 38 core-hours each, and most larger ones hadn't after three hours on 16 CPUs. Its stress missed its energy's slope by enough to move the volumes of elemental H, Mn and Fe by 4 to 5%, and its forces on Zr were noisy by up to 0.08 eV/Å. Two elements that it doesn't take here converged in it to energies that seem too low by over 0.1 eV per atom, and a compound could do the same.", "caveats": ["In our tests this functional took one or more elements, which it isn't run on, to energies that seem too low by over 0.1 eV per atom. A compound could do the same."]}, "values": {"volume_Å3_per_atom": 11.29, "density_g_per_cm3": 8.23, "formation_energy_eV_per_atom": -0.5, "band_gap_eV": 0.0, "magnetic_order": "none"}, "structure": {"cell": {"a": 5.041, "c": 8.211}, "sites": [["Ti", "2a", 0, 0, 0], ["Ti", "2c", "1/3", "2/3", 0.25], ["Ni", "6g", 0.5, 0, 0], ["Ni", "6h", 0.8278, 0.6556, 0.25]], "relaxed_in": "OFR2", "starting_structure": "a measured one from the Crystallography Open Database", "before_relaxation": {"space_group": "P6_3/mmc", "cell": {"a": 5.096, "c": 8.304}, "sites": [["Ti", "2a", 0, 0, 0], ["Ti", "2c", "1/3", "2/3", 0.25], ["Ni", "6g", 0.5, 0, 0], ["Ni", "6h", 0.8334, 0.6668, 0.25]]}}, "measured": ["Measured at an unlisted temperature: a = 5.096 Å and c = 8.304 Å (Zeitschrift für Kristallographie 101, 78, 1939; COD 1010452). Cells that old were often given in kX units, and so may be 0.2% too short. The relaxed volume is 3.2% smaller. In the measured cell, the relaxed fractional coordinates put every atom within 0.05 Å of its measured place."], "notes_on_the_results": {"notes": ["Relaxed TiNi₃: space group P6_3/mmc, 16 atoms in the primitive cell, 11.29 Å³ per atom, 8.23 g/cm³", "Neighbours: Ti1 has 12 Ni (6 at 2.52 and 6 at 2.54 Å) [cuboctahedron]. Ti2 has 12 Ni at 2.52 Å [anticuboctahedron]. Ni1 has 8 Ni (4 at 2.50 and 4 at 2.52 Å) and 4 Ti at 2.52 Å [cuboctahedron]. Ni2 has 8 Ni (2 at 2.44, 4 at 2.50 and 2 at 2.60 Å) and 4 Ti (2 at 2.52 and 2 at 2.54 Å) [anticuboctahedron]. The shortest Ti–Ti distance is 3.56 Å.", "Formation energy: −0.500 eV per atom, from hcp Ti (space group P6_3/mmc) and ferromagnetic fcc Ni (space group Fm-3m).", "Magnetism: no moments. No lower state came from starting with parallel spins.", "Band gap (OFR2): none, as the valence and conduction bands overlap, by at least 0.57 eV. The density of states at the Fermi level, averaged over about 0.1 eV, is 0.17 per eV per atom."]}, "run_times": {"this_calculation": ["VASP, OFR2 single point, 2 runs (16 atoms, light settings): 8.8 min (48 k-points, spin-polarised) and 10 min (196 k-points) on 4 vCPUs (AMD EPYC).", "VASP, OFR2 single point, 3 runs (16 atoms): from 7.5 min (320 k-points) to 9.6 min (196 k-points, spin-polarised, light settings) on 16 vCPUs (AMD EPYC), summing to 25 min.", "The learned potential PET-OMat, finite-difference Hessian to precondition DFT's relaxation (16 atoms): 10 s on 4 vCPUs (Intel Xeon).", "VASP, OFR2 relaxation (16 atoms, 144 k-points, 3 steps): 12 min on 16 vCPUs (Intel Xeon).", "VASP, OFR2 single point with band energies (16 atoms, 320 k-points, bands at 308 k-points): 32 min on 16 vCPUs (AMD EPYC).", "Together these used 20 vCPU-hours."]}}